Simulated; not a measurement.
{"formula": "Mn2CoGaN", "space_group": "C2/m", "property": "electric field gradients and quadrupole couplings", "method": {"name": "r²SCAN", "program": "dft", "known_error": "In our tests on 74 crystals, none a known magnet or with a U, 83 quadrupole couplings lay typically 10% from the measured ones, but small ones can be far off, and in four salts with nearly degenerate d orbitals Fe's Mössbauer splittings were mostly 1.6 to 3 times too large."}, "notes": ["The gradients are for atoms at rest. Vzz is the tensor's principal value of largest size. A coupling is the size of eQVzz/h, for the isotope's tabulated quadrupole moment Q (Stone, IAEA, INDC(NDS)-0833, 2021).", "The gradients are those of the magnetic state, whose order, uneven filling of the orbitals or slight distortion can give a site a gradient or an asymmetry that the structure's symmetry forbids. Where it makes a site's atoms differ, the largest is given. An NQR line leaves out the hyperfine field of that order, which would split it.", "The remaining notes are on the crystal's structure and ground state.", "A non-collinear magnetic order, of which none was calculated, may be lower.", "r²SCAN can give a metal moments that are too large, or that the real one lacks, and can choose the wrong order."], "caution": "Some of these results are doubtful; see the notes after them.", "structure": {"cell": {"a": 5.546, "b": 5.507, "c": 3.864, "beta": 93.53}, "sites": [["Mn", "4e", 0.25, 0.25, 0], ["Co", "2c", 0, 0, 0.5], ["Ga", "2d", 0, 0.5, 0.5], ["N", "2a", 0, 0, 0]], "relaxed_in": "r²SCAN", "starting_structure": "a calculated one from the Alexandria database"}, "values": {"sites": {"Mn": {"Vzz_1e21_V_per_m2": -8.46, "asymmetry": 0.17, "isotope": "55Mn", "quadrupole_coupling_size_MHz": 67.5, "highest_NQR_line_MHz": 20.1}, "Co": {"Vzz_1e21_V_per_m2": -6.86, "asymmetry": 0.48, "isotope": "59Co", "quadrupole_coupling_size_MHz": 69.6, "highest_NQR_line_MHz": 14.6}, "Ga": {"Vzz_1e21_V_per_m2": -1.85, "asymmetry": 0.52, "Vzz_axis": "at 32° to its shortest bond (to Mn)", "isotope": "69Ga", "quadrupole_coupling_size_MHz": 7.64, "highest_NQR_line_MHz": 3.98}, "N": {"Vzz_1e21_V_per_m2": 1.14, "asymmetry": 0.23, "isotope": "14N", "quadrupole_coupling_size_MHz": 0.564, "highest_NQR_line_MHz": 0.455}}}, "ground_state": {"method": "r²SCAN", "program": "dft", "energy_above_hull_meV_per_atom": 131, "magnetic_order": "antiferromagnetic"}, "notes_on_the_results": {"notes": ["By Löwdin's projections, Ga's p orbital along the axis of Vzz holds 0.94 electrons, and the two across it 0.93 each on average. These counts move charge from anions to cations, so they compare only between sites with like neighbours, and to about 0.03 electron. In our tests an imbalance of under 0.2 electron followed the gradient poorly.", "At Mn, Co and N, a coarser mesh of k-points may change the gradient by up to a quarter, or by 0.04 × 10²¹ V/m² where it is small.", "The remaining notes are on the crystal's structure and ground state.", "The crystal's relaxation began in space group P4/mmm with 5 atoms in the primitive cell, and didn't keep that symmetry.", "Against the structure on which the magnetic orders were first compared, the lowest one's relaxation strains the crystal by up to 4.2%."]}, "run_times": {"this_property": ["r²SCAN single point with electric field gradients, 2 runs (10 atoms, spin-polarised): 1.7 min (1,584 k-points) and 3.1 min (15×15×15 k-mesh) on 16 vCPUs (AMD EPYC).", "r²SCAN single point (10 atoms, 10×10×10 k-mesh, spin-polarised): 77 s on 16 vCPUs (AMD EPYC).", "Together these used 98 vCPU-minutes."]}}